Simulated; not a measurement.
{"formula": "Ir2ZnSi", "space_group": "Fm-3m", "property": "plasma frequency and Fermi velocity", "method": {"name": "r²SCAN", "program": "The DFT code and BoltzTraP2 26.3.1", "known_error": "In our tests on 28 metals, its plasma frequencies missed the measured ones by 13% in the median and were mostly too high, most of all in the magnets Fe and FeSn, at 1.7 and 2.6 times the measured."}, "notes": ["BoltzTraP2 interpolated the bands from 816 irreducible k-points. The sums over the Fermi surface are at 300 K, without spin–orbit coupling. The plasma frequency is Drude's, unscreened. All electrons are taken to have one mean free path λ, which isn't calculated. Correlations that make electrons heavier are left out."], "caution": "The crystal's structure or ground state is in some doubt; see the notes after the results.", "values": {"plasma_frequency_eV": 5.12, "rms_fermi_velocity_1e5_m_per_s": 6.85, "resistivity_times_mean_free_path_1e-16_ohm_m2": 17.0}, "structure": {"cell": {"a": 5.939}, "sites": [["Ir", "8c", 0.25, 0.25, 0.25], ["Zn", "4a", 0, 0, 0], ["Si", "4b", 0.5, 0.5, 0.5]], "relaxed_in": "r²SCAN", "starting_structure": "a calculated one from the Alexandria database"}, "ground_state": {"method": "r²SCAN", "program": "dft", "energy_above_hull_meV_per_atom": 103, "magnetic_order": "none"}, "notes_on_the_results": {"notes": ["On their own k-mesh, these sums have 0.28 states per eV and atom at the Fermi level.", "The remaining notes are on the crystal's structure and ground state.", "Another structure of this formula, one from Alexandria in space group P4/mmm, lies 58 meV per atom below the crystal."]}, "run_times": {"this_property": ["r²SCAN single point with band energies, 7 runs (4 atoms, 1,024 k-points): from 5 s (bands at 56 k-points) to 19 s (bands at 816 k-points) on 4 vCPUs (Intel Xeon), summing to 92 s.", "BoltzTraP2, band interpolation and Boltzmann transport, 4 runs (4 atoms, 4 bands): from 10 s (328 irreducible k-points) to 18 s (816 irreducible k-points) on 4 vCPUs (AMD EPYC), summing to 54 s.", "Together these used 9.7 vCPU-minutes."]}}